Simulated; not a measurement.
{"formula": "CoPt3", "space_group": "Pm-3m", "property": "relaxed structure and ground state", "method": {"name": "revPBE", "program": "dft", "in_general": "The crystal is relaxed with density functional theory in a plane-wave PAW code, using revPBE, a GGA functional, with spin. DFT starts from a learned potential's guess (PET-MAD or PET-OMat) where that lies near the starting structure, and from the starting structure too where the guess goes far. A few collinear magnetic orders are tried wherever a moment survives, and the relaxation keeps the starting symmetry unless such an order lowers it. All this is at 0 K, for perfectly ordered crystals, without zero-point energy, spin–orbit coupling, a Hubbard U or long-range dispersion forces."}, "structure": {"cell": {"a": 3.905}, "sites": [["Co", "1a", 0, 0, 0], ["Pt", "3c", 0, 0.5, 0.5]], "relaxed_in": "revPBE", "starting_structure": "a measured one from the Crystallography Open Database", "before_relaxation": {"space_group": "Pm-3m", "cell": {"a": 3.831}, "sites": [["Co", "1a", 0, 0, 0], ["Pt", "3c", 0, 0.5, 0.5]]}}, "values": {"volume_Å3_per_atom": 14.88, "density_g_per_cm3": 17.97, "formation_energy_eV_per_atom": -0.07, "band_gap_eV": 0.0, "magnetic_order": "antiferromagnetic", "net_spin_moment_μB_per_formula_unit": 0.0, "largest_atomic_spin_moment_μB": 2.16}, "measured": ["Measured at an unlisted temperature: a = 3.831 Å (Geisler and Martin, Journal of Applied Physics 23, 375, 1952; COD 1524398). The relaxed volume is 5.9% larger."], "notes_on_the_results": {"notes": ["Relaxed CoPt₃: space group Pm-3m, 4 atoms in the primitive cell, 14.88 Å³ per atom, 17.97 g/cm³", "Neighbours: Co has 12 Pt at 2.76 Å [cuboctahedron]. Pt has 4 Co at 2.76 Å and 8 Pt at 2.76 Å [cuboctahedron]. The shortest Co–Co distance is 3.90 Å.", "Formation energy: −0.070 eV per atom, from ferromagnetic hcp Co (space group P6_3/mmc) and fcc Pt (space group Fm-3m).", "Magnetism: antiferromagnetic, with no net moment. Spins are opposed in 1/3 of the Co–Co pairs at 3.90 Å and in 2/3 at 5.52 Å. The spins form alternating (100) layers, 3.9 Å apart. The moments within atomic spheres, whose radii are about 0.4 of each atom's shortest bond and so grow with it, are Co ±2.16; Pt ±0.12 and 0.00 μB.", "This is the lowest state found from seven collinear starts. On the structure relaxed from parallel spins, rougher runs with fewer k-points give the states these energies in meV per Co, by the share of Co–Co pairs that are opposed: this order (1/3 at 3.90 Å and 2/3 at 5.52 Å), −5.5; parallel, 0; 1/3 at 3.90 Å and half at 5.52 Å, +28; all at 3.90 Å and none at 5.52 Å, +30. With each relaxed and with the full k-points, this state lies 5.9 meV per Co below parallel spins. The list leaves out further states, from +45 up.", "This order strains the crystal by up to 0.3%, which is averaged out in the structure above.", "Band gap (revPBE): none, so it is a metal. The density of states at the Fermi level, averaged over about 0.1 eV, is 1.30 per eV per atom."]}, "run_times": {"this_calculation": ["revPBE single point, 11 runs: from 4 s (4 atoms, 9×9×9 k-mesh, light settings) to 36 s (8 atoms, 1,728 k-points, spin-polarised) on 4 vCPUs (Intel Xeon), summing to 2.2 min.", "revPBE relaxation, 2 runs (4 atoms, spin-polarised): 11 s (686 k-points, 5 steps) and 15 s (3,456 k-points, 4 steps) on 4 vCPUs (Intel Xeon).", "revPBE relaxation (8 atoms, 1,728 k-points, spin-polarised, 4 steps): 23 s on 16 vCPUs (AMD EPYC).", "revPBE single point (4 atoms, 9×9×9 k-mesh, spin-polarised, light settings): 5 s on 4 vCPUs (Intel Xeon).", "revPBE single point with band energies (8 atoms, 1,728 k-points, bands at 186 k-points, spin-polarised): 20 s on 16 vCPUs (Intel Xeon).", "Together these used 22 vCPU-minutes."]}}